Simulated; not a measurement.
{"step": "ScHCp2* → ScCp2* + H*", "abbreviations": {"Cp": "cyclopentadienyl, C5H5"}, "face": "Al₃Sc(111)", "about": "Part of a network of reactions for the thermal atomic layer deposition of Al3Sc on itself. The slab was cut from the crystal at rev-vdW-DF2's lattice (a = 4.094 Å), and is 7.3 Å thick, with its lowest 50% of atoms held and Al and Sc outermost. In rev-vdW-DF2 it had the lowest surface energy of 9 endings of 5 low-index faces that aren't polar, each in its smallest cell, at chemical potentials midway between those of the film's equilibria with its two neighbouring solids. In rev-vdW-DF2's tests of this slab with Cl, CO and an adatom, a finer k-mesh than the energies' moved an energy of adsorption by up to 0.03 eV (2.3%), a wider cell (where the site was the same) by 0.04 eV (2.8%), and more held layers by 0.11 eV (7.6%), where the percentages are of those energies' mean size.", "method": "Plane-wave PAW DFT in our DFT code. rev-vdW-DF2 made the structures and vibrations, from starts that learned potentials proposed, and r²SCAN+rVV10, optB88-vdW and RPBE are single points on those structures. optB88-vdW is close kin to rev-vdW-DF2, so their agreement shows little, and RPBE has no dispersion, so it binds large fragments too weakly. A star marks what is adsorbed. Each fragment is alone in its cell on a clean face, where a film that grows is crowded and rough. Energies are electronic, with no zero-point energy unless they say so. The slab is Al84Sc28, with its lowest 56 atoms held, in a cell of 2.03 nm² by 25 Å, with a dipole correction. Its k-mesh is 2×2 shifted for structures and 2×2 shifted for energies, which are extrapolated from a Gaussian smearing of 0.2 eV. Each energy had a search for lower electronic states. rev-vdW-DF2's also tested for a magnet, and the other methods have spin only where it found one. Wavenumbers are with the slab held still, so by the reduced mass the stretch of a bond to one of its atoms is too low, by up to about half where that atom is much the lighter. Reactants and products are each at their lowest found, and apart, from runs that aren't among those timed here. Atoms count as bonded within 1.22 times the sum of their covalent radii plus 0.1 Å, and hollows of different stacking aren't told apart.", "search": "The learned potential PET-MAD began 18 scans and 40 guesses with the bonds half made, and refined the lowest, which it also tried at 24 other places. Another learned potential climbed from 32 copies of the lowest tops. DFT tried 4 of the lowest paths, and a lower one may exist. Moves between sites and conformers are taken to be faster than the step. One calculator jumped between all these structures, which is the likely cause of any warning on its trajectory's energy.", "known_errors": ["Against 15 barriers of small molecules on Ru, Rh, Ir and NiAl, derived from measurements (three are those of functionals that match molecular beams, one of them RPBE), the mean absolute error was 0.41 eV (46% of the mean size) in rev-vdW-DF2, 0.50 (55%) in r²SCAN+rVV10, 0.35 (39%) in optB88-vdW and 0.16 (18%) in RPBE. On average rev-vdW-DF2 put the 7 from the gas 0.56 eV (77%) too low, the 5 splittings on the surface 0.29 eV (31%) too low and the 3 recombinations 0.28 eV (22%) too high. In rev-vdW-DF2, 29 differences between them of over 0.2 eV (0.87 on average) were 58% off, and 86% had the right sign. So rev-vdW-DF2 missed our pass mark (0.2 eV and 25%, with differences under 50% off and 85% right in sign). RPBE met it. Trends between faces are barely tested. No measured case had a halogen, a precursor or a large ligand, or was on Mo or a silicide.", "In all 26 whole reactions that were checked against tabulated enthalpies (of metal halides, carbonyls and RuO₄), all four methods put the way from the gaseous precursor to the film too far uphill, by a mean 1.6 to 1.9 eV a molecule (47% to 57% of the mean size). Their spread doesn't show this error, and how it's shared among the steps is unknown.", "A random 162 steps were searched again on PET-MAD alone, about three times as hard and from another seed. In rev-vdW-DF2 its top was over 0.1 eV lower (about 14% of a typical barrier) in 24, and that much higher in 11. Only 10 of the lower ones were converged saddles that lead to the products, and those were at most 0.5 eV lower.", "As a test of the program alone, VASP made r²SCAN+rVV10 single points on the same structures for 1099 steps of smaller fragments without spin. Its barriers differed from our DFT code's by a mean 0.004 eV (0.6% of their mean size), and by at most 0.03."], "outcome": "The top is a saddle that was converged on DFT's forces, with a negative curvature along its mode. DFT relaxations from its two sides gave the structures before and after it. Those could stop at 0.05 eV/Å, so either may be a shelf and no true minimum.", "top_above_the_reactants_eV": {"rev-vdW-DF2": 0.17, "r²SCAN+rVV10": 0.16, "optB88-vdW": 0.19, "RPBE": 0.06, "range": "0.13 eV, 90% of their mean size (0.03 eV without RPBE)"}, "reaction_energy_eV": {"rev-vdW-DF2": -0.04, "r²SCAN+rVV10": -0.07, "optB88-vdW": -0.03, "RPBE": -0.1, "range": "0.07 eV, of values near zero (0.04 eV without RPBE)", "signs": "too near zero to tell"}, "rates": {"about": "By transition-state theory, at kT/h over the highest in free energy of the top and the two sides, with no tunnelling, diffusion or count of equivalent paths. Where two fragments meet, a constant is per site, and is to be multiplied by both coverages. The adsorbate's atoms vibrate harmonically on a rigid slab, with imaginary modes and those under 50 cm⁻¹ raised to that, which understates the entropy of what is loosely bound.", "°C": [200, 300, 400], "forward": {"rev-vdW-DF2_zero_point_change_to_the_top_eV": -0.04, "rev-vdW-DF2_prefactor_over_the_top_at_300_°C_per_s": "1.0e+13", "log10_rate_constant_per_s": {"rev-vdW-DF2": [11.6, 11.9, 12.1], "r²SCAN+rVV10": [11.7, 12.0, 12.2], "optB88-vdW": [11.4, 11.7, 11.9], "RPBE": [12.8, 12.9, 12.9], "range": [1.4, 1.2, 1.0], "range_without_RPBE": [0.3, 0.3, 0.3]}}, "backward": {"rev-vdW-DF2_zero_point_change_to_the_top_eV": -0.04, "rev-vdW-DF2_prefactor_over_the_top_at_300_°C_per_s": "1.1e+13", "log10_rate_constant_per_s": {"rev-vdW-DF2": [11.1, 11.5, 11.7], "r²SCAN+rVV10": [10.9, 11.3, 11.6], "optB88-vdW": [11.1, 11.4, 11.7], "RPBE": [11.6, 11.9, 12.1], "range": [0.7, 0.6, 0.5], "range_without_RPBE": [0.2, 0.2, 0.1]}}}, "in_rev-vdW-DF2": {"apart": {"ScHCp2*": "Sc to 3 Al; C to 1 Sc (×5); H to 1 Al and 1 Sc", "ScCp2*": "Sc to 3 Al and 1 Sc; C to 1 Sc (×5)", "H*": "H to 2 Al and 1 Sc"}, "along_the_path": {"before": {"eV_against_the_top_on_the_structures_mesh": -0.13, "parting_Sc1–H22_Å": 2.09, "bonded": "Sc to 3 Al and 1 Sc; C to 1 Sc (×5); H to 1 Al and 1 Sc"}, "top": {"eV_against_the_top_on_the_structures_mesh": 0.0, "parting_Sc1–H22_Å": 2.79, "bonded": "Sc to 3 Al and 1 Sc; C to 1 Sc (×5); H to 1 Al and 1 Sc"}, "after": {"eV_against_the_top_on_the_structures_mesh": -0.09, "parting_Sc1–H22_Å": 3.72, "bonded": "Sc to 3 Al and 2 Sc; C to 1 Sc (×5); H to 1 Al and 1 Sc"}}, "at_the_top": {"bonds_to_the_slab_Å": {"Sc1–Al(s)": [2.84, 2.88, 2.89], "Sc1–Sc(s)": [3.61], "C12–Sc(s)": [2.53], "C14–Sc(s)": [2.53], "C16–Sc(s)": [2.53], "C18–Sc(s)": [2.56], "C20–Sc(s)": [2.56], "H22–Al(s)": [1.89], "H22–Sc(s)": [2.08]}, "own_bonds_Å": {"Sc1–C2": 2.45, "Sc1–C4": 2.45, "C2–C4": 1.42, "Sc1–C6": 2.47, "C4–C6": 1.42, "Sc1–C8": 2.5, "C6–C8": 1.42, "Sc1–C10": 2.49, "C2–C10": 1.42, "C8–C10": 1.42, "C12–C14": 1.42, "C14–C16": 1.42, "Sc1–C18": 2.66, "C16–C18": 1.42, "Sc1–C20": 2.69, "C12–C20": 1.42, "C18–C20": 1.43}, "bader_charge_e": -0.63, "bader_charges_e": {"Sc1": 1.46, "C2": -0.17, "C4": -0.16, "C6": -0.17, "C8": -0.15, "C10": -0.16, "C12": -0.14, "C14": -0.16, "C16": -0.14, "C18": -0.23, "C20": -0.22}, "work_function_eV": {"clean": 4.43, "with_it": 3.94}, "d_band_centre_of_the_bonded_atoms_when_clean_eV": 1.96, "largest_move_of_a_slab_atom_Å": 0.66, "wavenumbers_cm-1": "405i 27 44 64 71 97 110 127 136 156 203 250 251 276 289 352 577 582 598 599 690 699 769 771 773 779 803 820 826 831 833 861 867 869 873 985 994 1002 1006 1021 1051 1052 1056 1078 1107 1117 1248 1253 1343 1344 1350 1353 1409 1412 1421 1424 3015 3039 3111 3111 3114 3125 3129 3136 3139 3139", "structure_Å": "Sc1 0.00 0.00 2.12; C2 -1.45 -0.03 4.10; H3 -2.08 0.83 4.32; C4 -0.12 -0.24 4.56; H5 0.45 0.44 5.18; C6 0.32 -1.49 4.06; H7 1.29 -1.95 4.24; C8 -0.74 -2.07 3.31; H9 -0.73 -3.04 2.83; C10 -1.83 -1.17 3.34; H11 -2.80 -1.33 2.87; C12 3.44 2.06 2.66; H13 4.43 1.62 2.69; C14 3.13 3.44 2.56; H15 3.86 4.25 2.52; C16 1.72 3.59 2.63; H17 1.18 4.53 2.65; C18 1.15 2.30 2.81; H19 0.10 2.16 3.08; C20 2.22 1.35 2.83; H21 2.18 0.28 3.08; H22 -1.90 1.70 0.98; Sc(s) 2.19 2.35 0.47; Al(s) 1.73 -0.53 -0.11; Al(s) -1.07 -1.46 -0.13; Al(s) -0.48 1.46 -0.26; Sc(s) -3.19 0.50 -0.12"}}, "notes": ["Whatever has over nine atoms other than H is in a wider cell than the rest. Each energy is taken against its own cell's clean slab."], "doubts": ["Some of these results are doubtful; see the notes after them."], "notes_on_the_results": {"doubts": ["ScHCp2* has a ring that lies on the slab, and holds its Sc by only one carbon, so it's well on the way to splitting."]}, "run_times": ["a search for a fragment's poses with the learned potential PET-MAD (134 atoms): 1,631 s on 16 vCPUs (Intel Xeon).", "a search for a step's saddles with the learned potential PET-MAD (134 atoms): 1,656 s on 16 vCPUs (Intel Xeon).", "rev-vdW-DF2 search for a saddle and its ends in our DFT code, with the learned potential PET-MAD choosing the steps, 2 runs (134 atoms): 489 to 1,193 s each on 16 vCPUs (AMD EPYC).", "rev-vdW-DF2 relaxation of a slab in our DFT code (112 atoms): 53 s on 16 vCPUs (AMD EPYC).", "rev-vdW-DF2 single point on a slab in our DFT code, with a search for lower electronic states, 3 runs (112 to 134 atoms): 30 to 324 s each on 16 vCPUs (AMD EPYC, Intel Xeon).", "r²SCAN+rVV10 single point on a slab in our DFT code, with a search for lower electronic states, 2 runs (112 to 134 atoms): 126 to 230 s each on 16 vCPUs (AMD EPYC, Intel Xeon).", "optB88-vdW single point on a slab in our DFT code, with a search for lower electronic states, 2 runs (112 to 134 atoms): 43 to 96 s each on 16 vCPUs (AMD EPYC, Intel Xeon).", "RPBE single point on a slab in our DFT code, with a search for lower electronic states, 2 runs (112 to 134 atoms): 26 to 31 s each on 16 vCPUs (AMD EPYC).", "searches for saddles and their ends with a learned potential, and not DFT (134 atoms): 14 s on one shared H100.", "rev-vdW-DF2 force constants of an adsorbate by finite differences in our DFT code, 4 runs (134 atoms): 565 to 4,358 s each on 16 vCPUs (AMD EPYC, Intel Xeon)."]}